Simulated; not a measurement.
{"material": "amorphous SiO₂/largely crystalline HfO₂ with an oxide layer of 75% Dy and 25% Sn", "family": "dipole layers between amorphous silica and largely crystalline hafnia", "design": {"dopant": "Dy", "codopant": "Sn", "share": 25}, "added_cations_1e14_per_cm2": {"Dy": 5.44, "Sn": 1.81}, "method": "Learned potentials made this structure. NEP89 quenched the two films, and PET-MAD relaxed them, and then, with every mass set to 25 u, melted the middle of the stack at 5000 K, held it at 3200 K for 4.5 ps, cooled it to 1400 K in 9 ps and then to 100 K, and relaxed it. r²SCAN in our DFT code at 500 eV (PAW, Γ point, dipole correction) then relaxed it for up to 12 steps, towards 0.12 eV/Å. Atoms tagged 0 stayed where the potentials put them, and those tagged 2 moved as one body. The undoped stacks' and crystalline oxides' values were calculated beforehand in our DFT code, with the same PAW files. A threshold shift is the vacuum step of a blank, which is the same stack with a layer of HfO₂, less this stack's. The learned potential is poor for open 4f shells, so it melted Y in place of Dy, and only the DFT relaxation tells the two apart. There Dy is trivalent, with its 4f electrons held in the core, so their levels are left out of the gap.", "check_against_measurements": "This method missed its check: for six elements, differences between mean shifts were 0.32 V off, where 0.25 was allowed and predicting no change gives 0.44. That supports a large change's direction, and not its size. The other quantities are unchecked. Measured with Dy alone, in other stacks: about −0.25 V from a 1 nm cap, of which an unknown share reached the interface (Van Elshocht et al., Journal of Vacuum Science and Technology B 27, 209, 2009). No measured shift was compared for Sn.", "limits": "There is no silicon channel, gate metal or fixed charge, and the layer was put at the interface by hand. The potentials have no explicit long-range electrostatics. PET-MAD's energies favour large dipoles more than r²SCAN's do, so it probably exaggerates differences between layers. The slab's free faces can set its gap. The melt's height is fixed by an assumed volume for each oxide, which the added thickness mostly repeats.", "note": "This is one small glass. Its step scatters from glass to glass by 0.6 to 1.2 V, depending on the layer, so only the mean of many is a prediction. A state's shares are as our DFT code divides it among the atoms, and another division would give other shares.", "caution": "Some of these results are doubtful; see the notes after them.", "zero_of_the_shifts": "The blank only adds HfO₂ to HfO₂, which should shift nothing, yet its vacuum step lies 0.26 ± 0.05 V from that of the stack with no layer, for an unknown cause. So the zero of these shifts is unsure by about that much, and those from the blank were mostly more negative than the measured ones. This layer's mean shift is negative from the blank and positive from the stack with no layer, so the calculation doesn't show which way it moves a threshold.", "threshold_shift_of_all_cells_V": {"mean": -0.245, "standard_error": 0.073, "cells": 123, "mean_from_the_stack_with_no_layer": 0.01}, "r2SCAN": {"vacuum_step_hafnia_less_silica_eV": -2.435, "slab_gap_eV": 3.595, "highest_filled_state_shares": {"Si": 0.03, "O": 0.95, "Hf": 0.0, "Dy": 0.02, "Sn": 0.0}, "lowest_empty_state_shares": {"Si": 0.0, "O": 0.39, "Hf": 0.61, "Dy": 0.0, "Sn": 0.0}, "threshold_shift_V": 0.343, "largest_force_left_eV_per_angstrom": 0.038, "dopants": {"Dy": {"effective_coordination_number": 5.01, "oxygen_bond_angstrom": 2.272, "share_of_its_oxygens_on_Si": 0.54, "share_of_its_oxygens_on_Hf": 0.33}, "Sn": {"effective_coordination_number": 5.39, "oxygen_bond_angstrom": 2.054, "share_of_its_oxygens_on_Si": 0.55, "share_of_its_oxygens_on_Hf": 0.18}}, "Si_O_Si_bridges": 40, "oxygens_on_one_Si": 16, "O_O_bonds": 0}, "structure_from_the_learned_potentials": {"cell_angstrom": [10.5, 10.5, 29.0], "elements": "Si O Si Si Si O O O O Si O O Si O O O O O Si O O Si O O Si Si O Si O Si O O O O Si O O Si O Si O O O Si Si O Si Si Si O Si O O O Si O O O O O O O O Si O O O O O Si O O O Hf Hf Hf Hf Hf Hf O Hf O Hf O O O O O Hf Hf O O O O Hf O O O Hf O O O O O Hf O O O O Hf Hf Hf Hf O O O O O O O O Hf O Hf O O O Hf O O O O Hf O O O O Hf O Hf O O Hf O O Dy O O O O Dy Dy O Dy O O Dy O O Sn O O O Dy Sn", "tags": "111101100011101111100011001001100010010001111001001111000110010000110111121221211111212122211222211112121211212212112211112112211122112222221222111111111111111111111", "positions_angstrom": [[7.625, 9.029, 11.863], [8.456, 10.446, 11.912], [4.614, 9.32, 15.885], [2.598, 7.808, 9.218], [8.864, 7.868, 6.204], [10.158, 2.099, 11.771], [0.135, 6.274, 12.328], [5.533, 2.681, 6.542], [7.373, 4.471, 5.902], [2.384, 2.802, 8.757], [3.531, 8.86, 12.217], [9.272, 4.018, 10.126], [4.431, 4.912, 11.576], [10.433, 10.126, 8.432], [4.992, 0.024, 10.526], [9.056, 1.461, 9.601], [7.538, 8.548, 10.267], [3.185, 1.578, 9.501], [8.337, 7.486, 9.326], [9.747, 3.645, 5.253], [7.304, 3.575, 8.346], [9.928, 2.061, 5.633], [4.612, 6.305, 12.391], [9.836, 7.378, 9.938], [4.35, 5.27, 8.661], [6.373, 3.944, 7.052], [3.169, 9.351, 9.226], [0.784, 9.171, 7.42], [3.167, 4.187, 8.542], [0.38, 7.487, 11.212], [0.443, 8.993, 11.767], [6.188, 0.344, 5.523], [8.029, 0.079, 7.368], [1.421, 7.861, 8.106], [10.034, 2.604, 10.212], [2.064, 2.247, 7.294], [4.922, 0.519, 7.875], [6.707, 3.44, 13.031], [10.311, 8.581, 6.283], [8.949, 4.845, 6.034], [3.718, 6.763, 8.741], [1.851, 8.495, 14.155], [1.89, 7.233, 10.56], [8.441, 4.62, 8.883], [4.063, 0.225, 9.232], [1.906, 10.106, 6.737], [2.13, 1.106, 6.16], [8.742, 1.432, 12.434], [5.07, 1.144, 6.375], [5.334, 5.141, 7.393], [4.721, 9.988, 12.044], [7.439, 8.634, 18.678], [5.335, 3.788, 12.277], [7.739, 5.972, 9.39], [7.746, 10.481, 5.762], [3.649, 1.097, 5.577], [9.071, 6.394, 5.529], [5.07, 5.031, 10.076], [6.135, 2.443, 14.179], [9.815, 1.931, 7.262], [0.899, 1.515, 5.162], [3.985, 0.663, 12.901], [9.45, 4.824, 7.591], [9.256, 0.728, 8.201], [8.181, 7.773, 7.689], [7.981, 8.925, 5.323], [2.909, 4.412, 11.586], [7.585, 2.47, 12.032], [8.751, 1.072, 5.045], [1.713, 9.342, 15.542], [6.154, 9.403, 12.475], [1.004, 2.881, 9.625], [5.385, 6.304, 20.312], [7.096, 9.138, 23.526], [5.512, 7.568, 18.677], [8.846, 6.554, 22.427], [5.344, 1.302, 22.424], [3.493, 5.061, 19.739], [5.344, 6.551, 22.428], [1.569, 8.339, 16.766], [7.135, 4.853, 19.782], [7.081, 0.945, 18.165], [8.976, 2.266, 18.52], [5.235, 2.4, 16.509], [1.843, 10.432, 23.895], [8.859, 6.209, 20.092], [0.099, 5.145, 21.947], [1.739, 6.325, 20.296], [0.095, 9.14, 23.526], [1.844, 6.552, 22.431], [0.092, 10.394, 21.942], [3.621, 1.315, 18.427], [1.903, 1.062, 20.335], [3.593, 10.389, 21.94], [0.095, 3.888, 23.528], [7.096, 2.415, 22.136], [1.842, 2.738, 23.952], [7.278, 3.452, 18.279], [8.835, 7.198, 18.031], [0.06, 4.12, 14.806], [0.274, 1.027, 18.377], [8.846, 7.989, 23.954], [4.772, 9.036, 17.468], [5.344, 10.43, 23.897], [7.009, 10.232, 19.793], [0.096, 7.67, 22.136], [1.848, 3.758, 20.137], [5.449, 1.1, 20.259], [8.843, 10.431, 23.901], [3.683, 10.411, 19.857], [8.846, 1.302, 22.426], [3.595, 9.138, 23.525], [0.28, 10.241, 19.839], [1.845, 7.992, 23.955], [5.252, 9.069, 20.037], [0.08, 3.573, 18.217], [7.097, 10.388, 21.941], [3.594, 7.664, 22.139], [0.642, 10.463, 15.108], [10.219, 8.557, 18.912], [9.147, 2.017, 16.52], [5.499, 2.344, 18.399], [0.094, 2.422, 22.133], [1.874, 2.448, 18.504], [0.282, 6.092, 18.091], [7.096, 7.665, 22.137], [8.842, 5.18, 23.898], [1.648, 7.558, 18.589], [8.858, 0.723, 20.161], [2.119, 9.155, 19.682], [5.345, 2.738, 23.95], [3.591, 5.137, 21.945], [0.074, 4.847, 19.847], [5.189, 3.883, 19.7], [7.092, 5.139, 21.942], [3.594, 2.415, 22.137], [5.343, 5.18, 23.9], [3.594, 3.887, 23.528], [8.846, 2.739, 23.954], [1.842, 1.304, 22.423], [8.936, 6.984, 16.128], [5.345, 7.989, 23.951], [7.095, 3.886, 23.526], [1.845, 5.181, 23.907], [8.242, 7.891, 12.787], [8.88, 6.291, 13.977], [9.007, 1.436, 14.034], [8.903, 3.641, 20.143], [1.71, 2.074, 13.708], [3.568, 6.75, 18.462], [1.723, 10.325, 12.767], [1.276, 4.328, 12.871], [2.948, 4.193, 17.958], [7.192, 1.387, 15.676], [4.531, 7.926, 15.085], [1.798, 2.551, 16.376], [3.971, 1.769, 14.782], [6.977, 6.176, 18.214], [5.637, 10.415, 15.33], [3.404, 7.25, 13.593], [3.159, 10.174, 15.698], [2.41, 5.63, 14.409], [7.583, 4.666, 13.566], [1.456, 4.846, 16.322], [0.2, 2.027, 15.16]]}, "structure_after_r2SCAN": {"cell_angstrom": [10.5, 10.5, 29.0], "elements": "Si O Si Si Si O O O O Si O O Si O O O O O Si O O Si O O Si Si O Si O Si O O O O Si O O Si O Si O O O Si Si O Si Si Si O Si O O O Si O O O O O O O O Si O O O O O Si O O O Hf Hf Hf Hf Hf Hf O Hf O Hf O O O O O Hf Hf O O O O Hf O O O Hf O O O O O Hf O O O O Hf Hf Hf Hf O O O O O O O O Hf O Hf O O O Hf O O O O Hf O O O O Hf O Hf O O Hf O O Dy O O O O Dy Dy O Dy O O Dy O O Sn O O O Dy Sn", "tags": "111101100011101111100011001001100010010001111001001111000110010000110111121221211111212122211222211112121211212212112211112112211122112222221222111111111111111111111", "positions_angstrom": [[7.721, 9.03, 11.857], [8.556, 10.438, 11.935], [4.914, 9.362, 15.822], [2.616, 7.823, 9.203], [8.864, 7.868, 6.204], [10.298, 2.046, 11.722], [0.249, 6.309, 12.33], [5.533, 2.681, 6.542], [7.373, 4.471, 5.902], [2.384, 2.802, 8.757], [3.639, 8.898, 12.137], [9.283, 4.008, 10.126], [4.627, 4.955, 11.558], [10.433, 10.126, 8.432], [5.051, 0.07, 10.496], [9.07, 1.463, 9.602], [7.599, 8.561, 10.269], [3.175, 1.574, 9.514], [8.381, 7.489, 9.323], [9.747, 3.645, 5.253], [7.304, 3.575, 8.346], [9.928, 2.061, 5.633], [4.798, 6.375, 12.325], [9.879, 7.402, 9.958], [4.35, 5.27, 8.661], [6.373, 3.944, 7.052], [3.184, 9.365, 9.233], [0.784, 9.171, 7.42], [3.167, 4.187, 8.542], [0.445, 7.529, 11.209], [0.536, 9.025, 11.787], [6.188, 0.344, 5.523], [8.029, 0.079, 7.368], [1.421, 7.861, 8.106], [10.06, 2.604, 10.197], [2.064, 2.247, 7.294], [4.922, 0.519, 7.875], [6.943, 3.476, 13.014], [10.311, 8.581, 6.283], [8.949, 4.845, 6.034], [3.718, 6.763, 8.741], [2.091, 8.581, 14.128], [1.941, 7.248, 10.558], [8.449, 4.613, 8.883], [4.077, 0.239, 9.229], [1.906, 10.106, 6.737], [2.13, 1.106, 6.16], [8.91, 1.412, 12.43], [5.07, 1.144, 6.375], [5.334, 5.141, 7.393], [4.837, 10.018, 12.007], [7.883, 8.727, 18.601], [5.601, 3.895, 12.258], [7.786, 5.978, 9.417], [7.746, 10.481, 5.762], [3.649, 1.097, 5.577], [9.071, 6.394, 5.529], [5.155, 5.041, 10.026], [6.356, 2.461, 14.138], [9.815, 1.931, 7.262], [0.899, 1.515, 5.162], [4.14, 0.67, 12.92], [9.45, 4.824, 7.591], [9.256, 0.728, 8.201], [8.181, 7.773, 7.689], [7.981, 8.925, 5.323], [3.123, 4.413, 11.616], [7.785, 2.481, 12.02], [8.751, 1.072, 5.045], [2.018, 9.419, 15.516], [6.247, 9.406, 12.447], [1.017, 2.929, 9.612], [5.868, 6.385, 20.248], [7.57, 9.199, 23.457], [5.962, 7.647, 18.614], [9.32, 6.615, 22.358], [5.817, 1.363, 22.355], [3.922, 5.121, 19.651], [5.817, 6.612, 22.359], [1.928, 8.39, 16.726], [7.576, 4.941, 19.716], [7.499, 1.013, 18.099], [9.409, 2.341, 18.454], [5.618, 2.453, 16.482], [2.316, 10.494, 23.826], [9.312, 6.285, 20.047], [0.572, 5.206, 21.879], [2.188, 6.39, 20.236], [0.569, 9.201, 23.458], [2.317, 6.613, 22.362], [0.565, 10.455, 21.874], [4.057, 1.393, 18.372], [2.357, 1.133, 20.267], [4.066, 10.45, 21.871], [0.568, 3.949, 23.46], [7.569, 2.476, 22.068], [2.316, 2.8, 23.883], [7.712, 3.529, 18.238], [9.284, 7.295, 17.984], [0.328, 4.168, 14.81], [0.717, 1.098, 18.302], [9.319, 8.05, 23.885], [5.146, 9.063, 17.397], [5.817, 10.491, 23.828], [7.463, 10.311, 19.724], [0.569, 7.732, 22.067], [2.29, 3.814, 20.058], [5.899, 1.175, 20.198], [9.316, 10.492, 23.832], [4.132, 10.484, 19.786], [9.319, 1.364, 22.357], [4.068, 9.199, 23.456], [0.739, 10.323, 19.77], [2.318, 8.053, 23.886], [5.71, 9.151, 19.96], [0.507, 3.648, 18.136], [7.57, 10.449, 21.872], [4.067, 7.725, 22.07], [0.937, 10.539, 15.116], [10.669, 8.628, 18.894], [9.492, 2.067, 16.476], [5.942, 2.421, 18.35], [0.568, 2.483, 22.065], [2.311, 2.518, 18.399], [0.708, 6.167, 18.044], [7.569, 7.726, 22.068], [9.315, 5.241, 23.829], [2.102, 7.624, 18.536], [9.314, 0.8, 20.096], [2.574, 9.235, 19.594], [5.818, 2.799, 23.882], [4.064, 5.198, 21.876], [0.518, 4.913, 19.78], [5.618, 3.97, 19.63], [7.566, 5.2, 21.874], [4.067, 2.476, 22.068], [5.816, 5.241, 23.832], [4.067, 3.948, 23.459], [9.32, 2.8, 23.885], [2.315, 1.365, 22.354], [9.345, 7.095, 16.087], [5.818, 8.05, 23.882], [7.568, 3.947, 23.457], [2.318, 5.242, 23.838], [8.349, 7.903, 12.788], [9.099, 6.342, 13.965], [9.243, 1.445, 14.018], [9.356, 3.717, 20.083], [1.881, 2.132, 13.609], [4.019, 6.82, 18.423], [1.864, 10.381, 12.723], [1.445, 4.382, 12.815], [3.345, 4.284, 17.872], [7.5, 1.422, 15.617], [4.764, 7.98, 15.007], [2.184, 2.62, 16.273], [4.259, 1.809, 14.772], [7.436, 6.257, 18.154], [5.935, 10.46, 15.273], [3.604, 7.32, 13.527], [3.465, 10.233, 15.694], [2.607, 5.705, 14.316], [7.853, 4.662, 13.586], [1.76, 4.911, 16.255], [0.493, 2.091, 15.107]]}, "notes_on_the_results": {"known_limit": "Where our DFT code holds a lanthanide's 4f shell in the core, it uses pslibrary's PAW files with an added f projector. That projector was set by agreement with VASP, so a repeat in VASP isn't wholly independent. "}, "run_times": ["melt and quench of 2 cells with the learned potential PET-MAD, 64 runs (165 atoms): 2,145 to 5,283 s each on 4 vCPUs (AMD EPYC, Intel Xeon).", "r²SCAN relaxation in our DFT code, 126 runs (165 atoms): 118 to 1,327 s each on 16 vCPUs (AMD EPYC, Intel Xeon).", "HSE06 single point in our DFT code, 4 runs (165 atoms): 868 to 1,175 s each on 16 vCPUs (AMD EPYC, Intel Xeon)."]}